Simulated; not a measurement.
{"formula": "Ag3BO3", "space_group": "R-3c", "property": "self-trapping of a carrier as a small polaron", "of": {"carrier": "electron"}, "method": {"name": "r²SCAN supercell at one k-point, searched from several distortions in PBEsol, with the carrier's self-interaction avoided by taking its energy from an orbital of the distorted, neutral cell and its forces from a run with a twentieth of it", "program": "VASP 6.6.1, with our DFT code for the permittivities", "known_error": "In 34 cases in oxides and halides, of which only three were free holes, it agreed with measurement on whether a carrier traps itself."}, "notes": ["A starting distortion around a single atom was calculated for Ag, and for no other element.", "The remaining notes are on the crystal's structure and ground state.", "r²SCAN puts Cu's and Ag's filled d levels too high, so such a compound's gap is typically 0.8 to 1.5 eV too narrow, and can close."], "values": {"trapping_energy_eV": 0.0}, "structure": {"cell": {"a": 9.93, "c": 13.399}, "sites": [["Ag", "36f", 0.0025, 0.4945, 0.1232], ["B", "12c", 0, 0, 0.1252], ["O", "36f", 0.0093, 0.143, 0.1247]], "relaxed_in": "r²SCAN", "starting_structure": "a measured one from the Crystallography Open Database"}, "ground_state": {"method": "r²SCAN", "program": "our DFT code", "energy_above_hull_meV_per_atom": 0, "magnetic_order": "none"}, "notes_on_the_results": {"notes": ["The supercell has 56 atoms, and its images lie 9.9 Å apart. In that cell, at one mean-value k-point, away from Γ, VASP relaxed two starting distortions with PBEsol, in which none bound the electron, and then the likeliest of them with r²SCAN. In r²SCAN, at that k-point, the undistorted cell's lowest empty orbital is 67% on Ag and 30% on O, counting only what lies within spheres about the atoms, which would miss much of it if it is s-like.", "No self-trapped electron was found. From the likeliest starting structure it spread too far to count as localised in both functionals, even when the forces that it exerts on the atoms were artificially increased. So the trapping energy is given as 0. A large polaron, wider than the cell, isn't ruled out."]}, "run_times": {"this_property": ["Our DFT code, r²SCAN single point (28 atoms, 32 k-points): 12 s on 4 vCPUs (AMD EPYC).", "Our DFT code, r²SCAN DFPT Γ-point phonons, permittivity and Born charges with their ground state (28 atoms, 80 k-points, further k-points of its own for the field's response): 3.0 min on 16 vCPUs (AMD EPYC)."]}}